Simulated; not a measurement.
{"formula": "YAg2Ge2", "space_group": "I4/mmm", "property": "Bader charges", "method": {"name": "r²SCAN, with Bader's analysis of the density", "program": "our DFT code", "known_error": "In our tests on over 100 crystals, our DFT code's and VASP's mean charges of an element differed by 0.01 e in the median, and by about 0.3 e at most, in perchlorates, where our DFT code's match a calculation with all the electrons."}, "notes": ["A Bader charge is not an oxidation state: in a salt it's usually smaller, and in an alloy it also counts how the atoms share the space.", "Our own script averages the atoms' charges, and gives any maximum of the density on a bond between two like atoms of a non-metal or metalloid to those atoms.", "Electrons between the atoms, as in an electride, count as an atom's unless the density has a maximum there."], "structure": {"cell": {"a": 4.191, "c": 11.169}, "sites": [["Y", "2a", 0, 0, 0], ["Ag", "4d", 0, 0.5, 0.25], ["Ge", "4e", 0, 0, 0.3927]], "relaxed_in": "r²SCAN", "starting_structure": "a calculated one from the Open Quantum Materials Database"}, "values": {"mean_charges_e": {"Y": 1.73, "Ag": -0.24, "Ge": -0.63}, "mean_basin_volumes_Å3": {"Y": 16.9, "Ag": 19.4, "Ge": 21.2}}, "ground_state": {"method": "r²SCAN", "program": "our DFT code", "energy_above_hull_meV_per_atom": 40, "magnetic_order": "none"}, "run_times": {"this_property": ["Our DFT code, r²SCAN single point with Bader charges (5 atoms, 864 k-points): 21 s on 4 vCPUs (Intel Xeon)."]}}